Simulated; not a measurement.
{"formula": "La2Ag", "space_group": "P4/mmm", "property": "electric field gradients and quadrupole couplings", "method": {"name": "r²SCAN", "program": "dft", "known_error": "In our tests on 74 crystals, none a known magnet or with a U, 83 quadrupole couplings lay typically 10% from the measured ones, but small ones can be far off, and in four salts with nearly degenerate d orbitals Fe's Mössbauer splittings were mostly 1.6 to 3 times too large."}, "notes": ["The gradients are those of the magnetic state, whose order, uneven filling of the orbitals or slight distortion can give a site a gradient or an asymmetry that the structure's symmetry forbids. An NQR line leaves out the hyperfine field of that order, which would split it."], "caution": "Some of these results are doubtful; see the notes after them.", "values": {"sites": null}, "structure": {"cell": {"a": 3.811, "c": 12.77}, "sites": [["La", "1a", 0, 0, 0], ["La", "1d", 0.5, 0.5, 0.5], ["La", "2g", 0, 0, 0.297], ["Ag", "2h", 0.5, 0.5, 0.1502]], "relaxed_in": "r²SCAN", "starting_structure": "a calculated one from the Alexandria database"}, "ground_state": {"method": "r²SCAN", "program": "dft", "energy_above_hull_meV_per_atom": 16, "magnetic_order": "antiferromagnetic", "kind_of_order_is_decided_in_this_method": false}, "notes_on_the_results": {"notes": ["The gradients are for atoms at rest. Vzz is the tensor's principal value of largest size, in 10²¹ V/m², and η its asymmetry. C_Q is the size of eQVzz/h, for ¹³⁹La, which has spin 7/2 and Q = +206 mb (Stone, IAEA, INDC(NDS)-0833, 2021). A site's number counts its element's sites in the structure's order. None is given as a value, since a gradient at La didn't settle.", "The gradient at La1 didn't settle, since its Vzz of about −0.29 changes by 0.08 on a coarser mesh of k-points.", "At La2, Vzz = +2.88 along c and η = 0, so ¹³⁹La has C_Q = 14.3 MHz and its highest NQR line at 3.07 MHz.", "At La3, Vzz = +1.23 along c and η = 0, so ¹³⁹La has C_Q = 6.14 MHz and its highest NQR line at 1.32 MHz. A coarser mesh of k-points changes it by 6%.", "Vzz at other sites: Ag −1.23.", "At another element's site that isn't called unsure, a coarser mesh of k-points may change the gradient by up to a quarter, or by 0.04 × 10²¹ V/m² where it is small.", "The remaining notes are on the crystal's structure and ground state.", "The crystal lies 16 meV per atom above another structure of this formula, one built by analogy with a form of La₂Au, in space group Pnma.", "The magnetic order is undecided, since the lowest states are too close to rank with confidence. DFT often gives a metal weak moments that the real one lacks, so this one's may not be real."]}, "run_times": {"this_property": ["r²SCAN single point with electric field gradients, 2 runs (12 atoms, spin-polarised): 45 s (242 k-points) and 74 s (576 k-points) on 16 vCPUs (AMD EPYC)."]}}